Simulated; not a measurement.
{"formula": "PbCuVO4(OH)", "space_group": "Pnma", "property": "band gap and magnetic moments under pressure", "method": {"name": "r²SCAN, from cells of slightly less and more volume with the shape and atoms relaxed, at 0 K", "program": "dft", "known_error": "In our tests of r²SCAN on nine mostly stiff crystals without moments, the gap's dE/d ln V was on average 1.0 eV from the measured one and its dE/dP 7 meV per GPa, though a soft crystal's error per GPa can be many times that, and those tests say nothing of a magnet's slopes."}, "notes": ["The slopes leave out spin–orbit coupling, which can change them.", "The remaining notes are on the crystal's structure and ground state.", "r²SCAN can choose the wrong magnetic order, or give one to a crystal that really has none."], "caution": "The crystal's structure or ground state is in some doubt; see the notes after the results.", "structure": {"cell": {"a": 7.729, "b": 6.05, "c": 9.199}, "sites": [["Pb", "4c", 0.1388, 0.25, 0.3313], ["Cu", "4a", 0, 0, 0], ["V", "4c", 0.1149, 0.25, 0.6993], ["O", "4c", 0.1381, 0.25, 0.062], ["O", "4c", 0.2884, 0.25, 0.5877], ["O", "4c", 0.4432, 0.25, 0.9125], ["O", "8d", 0.1113, 0.0052, 0.8035], ["H", "4c", 0.2485, 0.25, 1.0083]], "relaxed_in": "r²SCAN", "starting_structure": "a measured one from the Crystallography Open Database"}, "values": {"gap_slope_with_pressure_meV_per_GPa": -31.5, "gap_slope_with_log_volume_eV": 2.45, "least_direct_gap_slope_with_log_volume_eV": 2.23, "log_moment_slope_with_log_volume": 0.08, "hydrostatic_bulk_modulus_GPa": 77.9}, "ground_state": {"method": "r²SCAN", "program": "dft", "energy_above_hull_meV_per_atom": 0, "band_gap_eV": 1.49, "band_gap_with_spin_orbit_eV": 1.47, "magnetic_order": "antiferromagnetic"}, "notes_on_the_results": {"notes": ["With 2% less and more volume (steps of 0.02 in ln V), and the shape and atoms relaxed, in the same magnetic order, the pressure changes by +1.67 and −1.45 GPa, which is a bulk modulus of 77.9 GPa. Each 1% of volume changes a by 0.53%, b by 0.31% and c by 0.17%.", "The r²SCAN gap changes by −49 meV when squeezed and by +49 meV when stretched, so dE/d ln V is 2.45 eV and dE/dP is −31.5 meV per GPa.", "The least direct gap changes by −45 meV when squeezed and by +44 meV when stretched, so its dE/d ln V is 2.23 eV and its dE/dP is −28.6 meV per GPa.", "The integral of the spin density's size, which is 0.11 μB per atom, changes by −0.15% when squeezed and by +0.18% when stretched, so d ln m/d ln V is 0.08.", "The remaining notes are on the crystal's structure and ground state.", "Without a U, the gap in r²SCAN of a compound with moments on an open d shell can be several times too narrow."]}, "run_times": {"this_property": ["r²SCAN relaxation in a fixed cell, 6 runs (36 atoms, 90 k-points, spin-polarised): from 63 s (3 steps) to 2.2 min (7 steps) on 16 vCPUs (AMD EPYC), summing to 9.9 min.", "r²SCAN single point with band energies, 3 runs (36 atoms, 90 k-points, bands at 57 k-points, spin-polarised): 40 to 74 s each on 16 vCPUs (AMD EPYC), summing to 3.0 min.", "Together these used 3.4 vCPU-hours."]}}